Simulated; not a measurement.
{"title": "Ta dissolved in C49 TiSi₂", "series": ["Guests in C49 TiSi₂, between the sites", "Guests in C49 TiSi₂, on the Si site", "Guests in C49 TiSi₂, on the Ti site", "Ta in silicides, between the sites", "Ta in silicides, on a metal's site", "Ta in silicides, on a non-metal's site"], "method": "Plane-wave PAW DFT in our DFT code, in a neutral periodic cell of the ideal crystal, of fixed size, at 0 K, with no zero-point energy or spin–orbit coupling. The learned potential PET-OMat-S 1.0 proposed starting structures, and gives none of the values. r²SCAN relaxed them with quicker settings: a 2×2×2 k-mesh, a smearing of 0.2 eV, coarser grids, larger cores for a host's late metals, and plane waves that fade out around 390 eV. r²SCAN's energies are single points at those structures, on a 5×5×5 mesh (interpolated from a coarser one) with that cutoff at 390 eV and a search for lower electronic and magnetic states, and are extrapolated from a smearing of 0.1 eV to none. PBEsol, RPBE and optB86b-vdW gave single points on the coarse mesh, with spin only where r²SCAN has moments and with those structures stretched to each one's own lattice, and take r²SCAN's correction for the mesh. Tantalum has 13 valence electrons.", "definitions": "A solution energy is that of putting one guest atom in the crystal, and is positive where that costs energy. The guest comes from body-centred cubic Ta. A removed host atom goes to a reservoir at either of two limits. Each is where the host meets that pure element (hexagonal close-packed Ti; diamond-cubic Si) or, if that comes first, where the other element's vacancies cost nothing. Each method has its own limits, which are named as in r²SCAN. These are outer bounds, which ignore antisites, the host's other compounds and any that the guest would form. A relaxation volume is by how much the defect would swell the crystal at a fixed shape (which the bulk modulus also assumes), from the cell's pressure. The strain energy is roughly what that swelling would take off the solution energy, and hasn't been taken off. A route's highest saddle includes the making of any vacancy, and so is its activation energy in equilibrium, along its easiest direction. Routes and sites that aren't listed aren't compared, and may be lower.", "known_errors": "These solution energies haven't been checked against measurements. Interstitials' barriers in compounds haven't been checked against measurements. In compounds, activation energies were on average 51% off the measured ones, and 9 of 10 were too high. That misses our mark for the values. In tests, a final mesh 1.6 times as dense moved 9 solution energies by 0.03 eV on average (0.9% of their size, and 0.06 eV at most). Cells of twice the size moved 15 solution energies by 0.05 eV on average (1.4% of their size, and 0.19 eV at most). VASP in our DFT code's place moved 9 solution energies by 0.01 eV on average (0.3% of their size, and 0.03 eV at most).", "doubts": ["Some of these results are doubtful; see the notes after them."], "host": {"name": "C49 TiSi₂", "structure": "ZrSi₂ type (C49)", "space_group": "Cmcm (63)", "r²SCAN lattice constants, Å": [3.527, 13.514, 3.565], "r²SCAN bulk modulus, GPa": 139, "supercell": "120 sites, at least 13.2 Å from their images", "formation energy, eV per atom": {"r²SCAN": -0.55, "PBEsol": -0.67, "RPBE": -0.52, "optB86b-vdW": -0.57}, "r²SCAN mean Bader charges, e": {"Ti": 1.25, "Si": -0.62}, "r²SCAN chemical potentials, in eV from the pure elements'": {"Ti-rich (where Si vacancies cost nothing)": {"Ti": -0.25, "Si": -0.71}, "Si-rich": {"Ti": -1.66, "Si": 0.0}}}, "sites": {"on the Ti site": {"solution energy, eV": {"against pure Ti": {"r²SCAN": 0.71, "PBEsol": 0.75, "RPBE": 0.68, "optB86b-vdW": 0.76}, "Ti-rich (where Si vacancies cost nothing)": {"r²SCAN": 0.46, "PBEsol": 0.75, "RPBE": 0.49, "optB86b-vdW": 0.76}, "Si-rich": {"r²SCAN": -0.95, "PBEsol": -1.27, "RPBE": -0.89, "optB86b-vdW": -0.94}}, "agreement": "r²SCAN, PBEsol, RPBE and optB86b-vdW put its value against pure Ti from 0.68 to 0.76 eV, a spread of 11% of r²SCAN's value.", "in r²SCAN": {"guest's nearest atoms' distances, Å": {"Si": [2.61, 2.61, 2.61, 2.61, 2.68, 2.68, 2.68, 2.68, 2.85, 2.85], "Ti": [3.33, 3.33]}, "guest's Bader charge, e": 0.96, "guest's Bader volume, Å³": 14.1, "guest's moment, μB": 0.0, "relaxation volume, Å³": 1.7, "those distances in the perfect crystal, Å": {"Si": [2.58, 2.58, 2.58, 2.58, 2.66, 2.66, 2.66, 2.66, 2.81, 2.81], "Ti": [3.31, 3.31]}, "guest's distance from the site, Å": 0.02, "largest move of a host atom, Å": 0.04, "strain energy of the fixed cell, eV": 0.0, "atoms around the guest (x y z from it, Å)": "Si 1.78 0.65 1.79; Si 1.78 0.65 -1.79; Si -1.78 0.65 -1.79; Si -1.78 0.65 1.79; Si 1.78 -2.00 0.00; Si -1.78 -2.00 0.00; Si 0.00 -1.99 -1.80; Si 0.00 -1.99 1.80; Si -1.77 2.24 0.00; Si 1.77 2.24 0.00; Ti 0.00 2.81 -1.78; Ti 0.00 2.81 1.78"}}, "on the Si site": {"solution energy, eV": {"against pure Si": {"r²SCAN": 1.13, "PBEsol": 1.41, "RPBE": 1.13, "optB86b-vdW": 1.22}, "Ti-rich (where Si vacancies cost nothing)": {"r²SCAN": 0.43, "PBEsol": 0.4, "RPBE": 0.44, "optB86b-vdW": 0.37}, "Si-rich": {"r²SCAN": 1.13, "PBEsol": 1.41, "RPBE": 1.13, "optB86b-vdW": 1.22}}, "agreement": "r²SCAN, PBEsol, RPBE and optB86b-vdW put its value against pure Si from 1.13 to 1.41 eV, a spread of 25% of r²SCAN's value.", "in r²SCAN": {"guest's nearest atoms' distances, Å": {"Si": [2.62, 2.62, 2.68, 2.68, 2.71, 2.71], "Ti": [2.67, 2.67, 2.67, 2.67, 3.24, 3.24]}, "guest's Bader charge, e": 0.42, "guest's Bader volume, Å³": 16.0, "guest's moment, μB": 0.0, "relaxation volume, Å³": 9.8, "those distances in the perfect crystal, Å": {"Si": [2.38, 2.38], "Ti": [2.58, 2.58, 2.58, 2.58, 2.81, 2.81]}, "guest's distance from the site, Å": 0.57, "largest move of a host atom, Å": 0.19, "strain energy of the fixed cell, eV": 0.02, "atoms around the guest (x y z from it, Å)": "Si 0.00 1.96 -1.73; Si 0.00 1.96 1.73; Ti 1.85 -0.01 -1.93; Ti -1.85 -0.01 -1.93; Ti -1.85 -0.01 1.93; Ti 1.85 -0.01 1.93; Si 1.82 -1.97 0.00; Si -1.82 -1.97 0.00; Si 0.00 -1.98 -1.85; Si 0.00 -1.98 1.85; Ti -1.77 2.71 0.00; Ti 1.77 2.71 0.00", "each Wyckoff site's energy over the lowest, with the quicker settings, eV": [["4c", 0.0], ["4c", 0.92]]}}, "added, as an interstitial": {"solution energy, eV": {"r²SCAN": 4.71, "PBEsol": 4.83, "RPBE": 4.34, "optB86b-vdW": 4.51}, "agreement": "r²SCAN, PBEsol, RPBE and optB86b-vdW put it from 4.34 to 4.83 eV, a spread of 10% of r²SCAN's value.", "in r²SCAN": {"form": "The guest is on a site of Ti, 0.04 Å from its centre. An atom of Ti (2.8 Å from the guest) lies off the sites, 2.26 Å from an atom of Si.", "guest's nearest atoms' distances, Å": {"Si": [2.57, 2.6, 2.61, 2.7, 2.7, 2.75, 2.77, 2.79, 2.84, 3.01], "Ti": [2.82]}, "guest's Bader charge, e": 1.0, "guest's Bader volume, Å³": 14.3, "guest's moment, μB": 0.0, "relaxation volume, Å³": 32.5, "atoms around the guest (x y z from it, Å)": "Si 1.76 -0.65 -1.77; Si -1.80 -0.69 -1.75; Si 1.76 -0.65 1.81; Si 1.82 2.00 -0.03; Si 0.03 1.99 -1.83; Si -1.79 -1.06 1.80; Si 0.32 2.06 1.82; Si -1.79 2.12 -0.28; Ti -1.78 1.23 1.80; Si 1.75 -2.23 0.03; Si -1.79 -2.42 -0.04; Ti -0.01 -2.84 -1.77; Ti 0.00 -2.89 1.80", "strain energy of the fixed cell, eV": 0.27}}}, "compared": {"Ti-rich (where Si vacancies cost nothing)": {"lowest of these sites": {"r²SCAN": "Si site", "PBEsol": "Si site", "RPBE": "Si site", "optB86b-vdW": "Si site"}, "each route's highest saddle over the guest on its lowest site, eV": {"as an interstitial": {"r²SCAN": 6.18, "PBEsol": 6.35, "RPBE": 5.8, "optB86b-vdW": 6.14}, "by Ti vacancies": {"PBEsol": 8.82, "RPBE": 7.4, "optB86b-vdW": 8.34}}, "lowest of these routes": {"r²SCAN": "as an interstitial", "PBEsol": "as an interstitial", "RPBE": "as an interstitial", "optB86b-vdW": "as an interstitial"}}, "Si-rich": {"lowest of these sites": {"r²SCAN": "Ti site", "PBEsol": "Ti site", "RPBE": "Ti site", "optB86b-vdW": "Ti site"}, "each route's highest saddle over the guest on its lowest site, eV": {"as an interstitial": {"r²SCAN": 7.56, "PBEsol": 8.02, "RPBE": 7.13, "optB86b-vdW": 7.45}, "by Ti vacancies": {"PBEsol": 6.46, "RPBE": 5.98, "optB86b-vdW": 6.26}}, "lowest of these routes": {"r²SCAN": "by Ti vacancies", "PBEsol": "by Ti vacancies", "RPBE": "by Ti vacancies", "optB86b-vdW": "by Ti vacancies"}}}, "notes_on_the_results": {"doubts": ["The route by Ti vacancies has doubts, which its own record lists."]}, "run_times": ["r²SCAN relaxation of the perfect supercell, in our DFT code (120 atoms): 64 s on 16 vCPUs (AMD EPYC).", "r²SCAN single points at the full cutoff, on the fine mesh with a search for lower electronic states, and on the coarse mesh, in our DFT code, 8 runs (120 to 121 atoms): 25 to 33 s each on one H100.", "single points in PBEsol, RPBE, optB86b-vdW, in our DFT code, 4 runs (120 to 121 atoms): 10 to 33 s each on one H100.", "relaxations of a reference crystal or molecule in each functional, in our DFT code, 8 runs (1 to 8 atoms): 5 to 69 s each on 8 vCPUs (AMD EPYC).", "a search for single sites' forms with the learned potential PET-OMat-S 1.0, which only proposes structures, 2 runs (120 atoms): 53 to 86 s each on 4 vCPUs (Intel Xeon).", "r²SCAN relaxations of one site, in our DFT code, 2 runs (120 atoms): 145 to 500 s each on 8 vCPUs (AMD EPYC, Intel Xeon).", "a search for forms and paths with the learned potential PET-OMat-S 1.0, which only proposes structures, 2 runs (121 atoms): 1,878 to 2,082 s each on 8 vCPUs (AMD EPYC).", "a stretch of the search for the lowest path, which is many r²SCAN relaxations and elastic bands, in our DFT code (121 atoms): 704 s on one H100."]}